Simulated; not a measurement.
{"material": "amorphous Si₁O₀.₈N₀.₈ on Ge", "family": "amorphous insulators on silicon, germanium and other cubic channels", "design": {"channel": "Ge", "host": "Si", "guest": null, "share": 0.5, "nitrogen": 0.5}, "what": "one periodic stack of amorphous Si₁O₀.₈N₀.₈ and Ge(001), with two interfaces", "formula": "Ge88N54O55Si60", "method": "A stack is periodic, with two abrupt interfaces on Ge(001), and has no native oxide, interlayer, hydrogen or fixed charge. The insulator has just enough extra anions to take the electrons of the faces' cut bonds. The insulator was melted and quenched between the faces by the learned potential PET-MAD, with every mass set to 25 u, under restraints that keep the channel whole, its back bonds free of anions, the anions apart and the film unpolarised. Then r²SCAN relaxed it for up to about eight steps at one k-point, with the channel's inner planes held, and lined up the two sides by the potentials at their atoms. The insulator's edges are medians over 5 cells of the glass alone, which PET-MAD quenched and r²SCAN relaxed. They are from PBE0 with 1/ε∞ of exact exchange, in one snapshot of PET-MAD's zero-point and 300 K vibrations. The channel's edges are HSE06's at r²SCAN's lattice, with the valence edge raised as spin–orbit coupling raises r²SCAN's. The code is our DFT code, but for the channel's lattice and spin–orbit shift and the glass's ε∞, which are VASP's.", "check_against_measurements": {"summary": "This method failed its check, against internal photoemission from one group on 12 channels and photoemission from seven groups on silicon. Between channels, a change in the insulator's conduction edge over the channel's valence edge was 0.68 eV off (root mean square), where 0.5 was allowed and predicting no change gives 0.70. A change of insulator was 0.69 eV off for electrons, against 0.64, and 0.87 for holes, against 0.92. Without silica, both were about twice as far off as predicting no change. Against internal photoemission, the conduction edges of insulators other than silica lay 0.5 eV too low on silicon, on average, and 0.5 eV too high on germanium. Barriers for holes were 0.7 eV too high on average, and Al₂O₃'s and HfO₂'s on silicon 0.9 to 2.3 eV too high. Nine of the alloy channels weren't compared, SiGe among them. The channel's gap, which the barrier for electrons subtracts, is unchecked, as are the density, the permittivity and the bonds.", "properties": {}}, "caveats": ["The potential feels no long-range field, and it sets where the ions near the interface end up, and so the interface's dipole. Melting eight pairs again in r²SCAN moved their mean barriers by up to 0.7 eV, and the standard errors leave that out.", "A stack has a gap if r²SCAN gives it over 0.3 eV at its one k-point. The others are averaged in, and the mean is unsound if they are the majority.", "By our own rule, a cell is partly crystallised if its cations' strongest Bragg peak is over half a perfect crystal's. Glassy ones have 0.15 to 0.4 of it, and some lie between.", "The hybrid's gaps of these glasses can miss those of real films by about 2 eV either way. Silica's is 9.9 eV against a measured 8.9 (Afanas'ev and Stesmans, 2000)."], "this_stack": {"electron_barrier_ev": null, "hole_barrier_ev": null, "r2scan_gap_at_one_k_point_ev": 0.016}, "mean_of_all_stacks": {"electron_barrier_ev": null, "hole_barrier_ev": null, "percent_with_a_gap": 20.0}, "partly_crystallised": false, "strongest_bragg_peak_of_the_cations": 0.197, "mean_atom_of_the_channel_faces": {"bonds_to_insulator_anions": 1.625, "bonds_to_insulator_cations": 0.25, "bonds_along_the_face": 0.0, "share_with_under_four_bonds": 0.312}, "largest_force_left_ev_angstrom": 0.095, "quench_ps": 13.8, "structure_from_learned_potential": {"lattice_angstrom": [[11.361, 0.0, 0.0], [0.0, 11.361, 0.0], [0.0, 0.0, 33.373]], "sites_fractional": [["Ge", 0.9839, 0.9623, 0.4151], ["Ge", 0.1998, 0.2226, 0.4417], ["Ge", 0.9908, 0.5246, 0.4198], ["Ge", 0.2878, 0.7765, 0.4409], ["Ge", 0.4992, 0.003, 0.4262], ["Ge", 0.7164, 0.2125, 0.4369], ["Ge", 0.4996, 0.5347, 0.422], ["Ge", 0.7619, 0.7743, 0.4138], ["Ge", 0.141, 0.3913, 0.3893], ["Ge", 0.356, 0.1285, 0.3893], ["Ge", 0.1534, 0.8676, 0.3846], ["Ge", 0.366, 0.6527, 0.3823], ["Ge", 0.6233, 0.3739, 0.3899], ["Ge", 0.8682, 0.1262, 0.3863], ["Ge", 0.6171, 0.8915, 0.3786], ["Ge", 0.8667, 0.6284, 0.3736], ["Ge", 0.0061, 0.2568, 0.345], ["Ge", 0.253, 0.0043, 0.3402], ["Ge", 0.008, 0.7561, 0.34], ["Ge", 0.2586, 0.5068, 0.3414], ["Ge", 0.4945, 0.2513, 0.3452], ["Ge", 0.7539, 0.0065, 0.3392], ["Ge", 0.5026, 0.7537, 0.339], ["Ge", 0.7421, 0.4888, 0.3399], ["Ge", 0.125, 0.125, 0.2979], ["Ge", 0.375, 0.375, 0.2979], ["Ge", 0.125, 0.625, 0.2979], ["Ge", 0.375, 0.875, 0.2979], ["Ge", 0.625, 0.125, 0.2979], ["Ge", 0.875, 0.375, 0.2979], ["Ge", 0.625, 0.625, 0.2979], ["Ge", 0.875, 0.875, 0.2979], ["Ge", 0.0, 0.0, 0.2553], ["Ge", 0.25, 0.25, 0.2553], ["Ge", 0.0, 0.5, 0.2553], ["Ge", 0.25, 0.75, 0.2553], ["Ge", 0.5, 0.0, 0.2553], ["Ge", 0.75, 0.25, 0.2553], ["Ge", 0.5, 0.5, 0.2553], ["Ge", 0.75, 0.75, 0.2553], ["Ge", 0.125, 0.375, 0.2128], ["Ge", 0.375, 0.125, 0.2128], ["Ge", 0.125, 0.875, 0.2128], ["Ge", 0.375, 0.625, 0.2128], ["Ge", 0.625, 0.375, 0.2128], ["Ge", 0.875, 0.125, 0.2128], ["Ge", 0.625, 0.875, 0.2128], ["Ge", 0.875, 0.625, 0.2128], ["Ge", 0.0, 0.25, 0.1702], ["Ge", 0.25, 0.0, 0.1702], ["Ge", 0.0, 0.75, 0.1702], ["Ge", 0.25, 0.5, 0.1702], ["Ge", 0.5, 0.25, 0.1702], ["Ge", 0.75, 0.0, 0.1702], ["Ge", 0.5, 0.75, 0.1702], ["Ge", 0.75, 0.5, 0.1702], ["Ge", 0.125, 0.125, 0.1277], ["Ge", 0.375, 0.375, 0.1277], ["Ge", 0.125, 0.625, 0.1277], ["Ge", 0.375, 0.875, 0.1277], ["Ge", 0.625, 0.125, 0.1277], ["Ge", 0.875, 0.375, 0.1277], ["Ge", 0.625, 0.625, 0.1277], ["Ge", 0.875, 0.875, 0.1277], ["Ge", 0.9996, 0.0112, 0.0848], ["Ge", 0.2461, 0.2564, 0.0813], ["Ge", 0.0054, 0.5026, 0.0841], ["Ge", 0.2496, 0.7554, 0.0825], ["Ge", 0.4929, 0.0113, 0.0872], ["Ge", 0.745, 0.2553, 0.0866], ["Ge", 0.4969, 0.5038, 0.0805], ["Ge", 0.7475, 0.7493, 0.0877], ["Ge", 0.1205, 0.3837, 0.035], ["Ge", 0.3898, 0.1427, 0.0399], ["Ge", 0.1329, 0.8993, 0.0419], ["Ge", 0.3799, 0.6435, 0.0357], ["Ge", 0.6284, 0.3712, 0.0398], ["Ge", 0.8883, 0.1568, 0.0437], ["Ge", 0.6199, 0.8788, 0.0508], ["Ge", 0.8751, 0.6327, 0.0455], ["Ge", 0.9382, 0.3201, 0.9951], ["Ge", 0.2792, 0.0078, 0.9974], ["Ge", 0.9817, 0.7876, 0.0076], ["Ge", 0.2636, 0.5086, 0.9924], ["Ge", 0.5512, 0.2178, 0.9902], ["Ge", 0.7528, 0.0155, 0.0167], ["Ge", 0.4881, 0.8057, 0.9966], ["Ge", 0.7605, 0.5017, 0.0024], ["Si", 0.1453, 0.425, 0.7134], ["Si", 0.5362, 0.5121, 0.7923], ["O", 0.8921, 0.1689, 0.7465], ["Si", 0.2222, 0.078, 0.6114], ["Si", 0.8562, 0.4113, 0.7928], ["Si", 0.4981, 0.4826, 0.4946], ["O", 0.4002, 0.8806, 0.7371], ["Si", 0.6231, 0.9768, 0.9427], ["O", 0.3573, 0.0029, 0.8078], ["Si", 0.6353, 0.6967, 0.4999], ["Si", 0.818, 0.2299, 0.8639], ["Si", 0.9636, 0.5189, 0.5072], ["O", 0.6388, 0.6936, 0.8989], ["O", 0.4251, 0.5209, 0.5333], ["O", 0.3968, 0.4369, 0.9749], ["O", 0.987, 0.3543, 0.7838], ["Si", 0.0047, 0.0702, 0.8132], ["N", 0.215, 0.5899, 0.5567], ["Si", 0.3461, 0.2815, 0.859], ["O", 0.605, 0.3877, 0.5011], ["O", 0.4818, 0.2327, 0.8606], ["N", 0.3339, 0.3796, 0.898], ["Si", 0.6211, 0.5025, 0.6608], ["Si", 0.0906, 0.6443, 0.9284], ["Si", 0.1942, 0.1636, 0.9182], ["N", 0.4367, 0.8475, 0.6584], ["Si", 0.2702, 0.4706, 0.7924], ["N", 0.5122, 0.7988, 0.7984], ["Si", 0.5296, 0.2396, 0.6556], ["Si", 0.7247, 0.542, 0.5754], ["N", 0.6425, 0.0779, 0.9824], ["O", 0.0084, 0.0586, 0.696], ["Si", 0.0866, 0.6351, 0.5805], ["O", 0.5527, 0.2253, 0.6073], ["O", 0.4332, 0.1705, 0.5438], ["Si", 0.4482, 0.402, 0.9304], ["Si", 0.7449, 0.3827, 0.5114], ["Si", 0.686, 0.7082, 0.9439], ["Si", 0.5371, 0.6162, 0.8784], ["O", 0.59, 0.3627, 0.6704], ["N", 0.2823, 0.0817, 0.9478], ["N", 0.9931, 0.6147, 0.4671], ["O", 0.0179, 0.3864, 0.4987], ["N", 0.5833, 0.8308, 0.5223], ["N", 0.8922, 0.5116, 0.8362], ["N", 0.9558, 0.8721, 0.7334], ["Si", 0.4401, 0.8641, 0.5058], ["N", 0.5153, 0.0368, 0.9139], ["O", 0.9172, 0.9309, 0.6392], ["Si", 0.6435, 0.0697, 0.716], ["Si", 0.1445, 0.7057, 0.7958], ["Si", 0.6652, 0.2856, 0.7829], ["O", 0.647, 0.5091, 0.6134], ["O", 0.7313, 0.5343, 0.6892], ["Si", 0.1973, 0.4238, 0.9111], ["Si", 0.907, 0.8381, 0.783], ["N", 0.2632, 0.1569, 0.8707], ["N", 0.5634, 0.9869, 0.5938], ["O", 0.9166, 0.3829, 0.428], ["Si", 0.9474, 0.3005, 0.4673], ["Si", 0.3307, 0.836, 0.6973], ["Si", 0.0094, 0.2452, 0.7546], ["O", 0.2339, 0.4125, 0.6752], ["O", 0.7495, 0.7166, 0.4674], ["Si", 0.2719, 0.3107, 0.6454], ["Si", 0.4576, 0.934, 0.7786], ["O", 0.6099, 0.0991, 0.4503], ["N", 0.5223, 0.272, 0.9397], ["O", 0.5236, 0.6098, 0.6658], ["O", 0.21, 0.9188, 0.7011], ["O", 0.3634, 0.9741, 0.5223], ["N", 0.9164, 0.1822, 0.6426], ["O", 0.1451, 0.9577, 0.6201], ["Si", 0.0401, 0.1976, 0.6697], ["Si", 0.0392, 0.864, 0.6292], ["Si", 0.1471, 0.641, 0.6752], ["N", 0.5473, 0.6093, 0.4703], ["Si", 0.8601, 0.8825, 0.9347], ["N", 0.5768, 0.0258, 0.7615], ["Si", 0.3771, 0.9797, 0.9253], ["N", 0.6057, 0.8316, 0.9598], ["Si", 0.902, 0.024, 0.7371], ["Si", 0.3992, 0.7002, 0.8168], ["Si", 0.2758, 0.7696, 0.8734], ["N", 0.2623, 0.7676, 0.8202], ["O", 0.9968, 0.5551, 0.5523], ["O", 0.9609, 0.9052, 0.9025], ["N", 0.1077, 0.996, 0.8431], ["O", 0.9719, 0.5683, 0.9137], ["N", 0.7826, 0.7537, 0.7978], ["O", 0.2999, 0.3549, 0.8205], ["O", 0.8202, 0.6393, 0.5878], ["Si", 0.8866, 0.6329, 0.8054], ["N", 0.0856, 0.5564, 0.7083], ["O", 0.8232, 0.4965, 0.4966], ["Si", 0.5638, 0.1821, 0.8982], ["O", 0.2658, 0.1713, 0.4874], ["N", 0.6191, 0.5938, 0.7581], ["Si", 0.4777, 0.7102, 0.6339], ["O", 0.4208, 0.4339, 0.4561], ["O", 0.1622, 0.5631, 0.8004], ["O", 0.8234, 0.7469, 0.9372], ["N", 0.8992, 0.8416, 0.4361], ["O", 0.084, 0.15, 0.7823], ["N", 0.6139, 0.1549, 0.7581], ["N", 0.1722, 0.1954, 0.6406], ["Si", 0.9062, 0.7413, 0.476], ["O", 0.5805, 0.7576, 0.6036], ["O", 0.28, 0.7037, 0.6849], ["N", 0.5548, 0.0922, 0.674], ["O", 0.3658, 0.7504, 0.5222], ["O", 0.1588, 0.7598, 0.7501], ["Si", 0.8832, 0.0539, 0.6629], ["N", 0.7747, 0.2974, 0.8199], ["O", 0.3923, 0.2608, 0.6633], ["O", 0.7524, 0.966, 0.9223], ["N", 0.6688, 0.5958, 0.9753], ["O", 0.8907, 0.9114, 0.9835], ["N", 0.8038, 0.2628, 0.4838], ["N", 0.0488, 0.1138, 0.9218], ["N", 0.8618, 0.5486, 0.7645], ["O", 0.0544, 0.7195, 0.9684], ["O", 0.0413, 0.1953, 0.4552], ["O", 0.0715, 0.7779, 0.6708], ["O", 0.2343, 0.4061, 0.7512], ["O", 0.7687, 0.8606, 0.5772], ["Si", 0.6264, 0.8627, 0.5739], ["N", 0.1431, 0.5912, 0.6267], ["N", 0.7458, 0.3732, 0.7522], ["N", 0.1895, 0.5364, 0.9453], ["Si", 0.2661, 0.5363, 0.6044], ["N", 0.0665, 0.2916, 0.71], ["N", 0.0125, 0.7659, 0.5922], ["N", 0.4297, 0.8767, 0.454], ["N", 0.1448, 0.3, 0.9338], ["O", 0.2938, 0.3948, 0.6053], ["N", 0.9993, 0.7363, 0.806], ["Si", 0.9675, 0.4691, 0.8776], ["Si", 0.7378, 0.5177, 0.7381], ["N", 0.384, 0.6362, 0.6021], ["N", 0.7047, 0.1845, 0.8904], ["N", 0.4081, 0.6878, 0.869], ["N", 0.5948, 0.5956, 0.8312], ["N", 0.7815, 0.0235, 0.7021], ["Si", 0.6385, 0.7054, 0.7956], ["O", 0.7588, 0.4081, 0.5593], ["O", 0.6569, 0.6111, 0.5382], ["Si", 0.0941, 0.8454, 0.7182], ["N", 0.1573, 0.7228, 0.8949], ["Si", 0.4833, 0.9842, 0.6414], ["O", 0.2122, 0.107, 0.5626], ["Si", 0.8735, 0.7634, 0.5687], ["Si", 0.2623, 0.0155, 0.8471], ["Si", 0.3121, 0.1074, 0.5277], ["O", 0.5462, 0.3692, 0.7924], ["Si", 0.009, 0.0272, 0.8828], ["N", 0.3781, 0.8992, 0.9717], ["Si", 0.4848, 0.1171, 0.5853], ["N", 0.3112, 0.9184, 0.8841], ["N", 0.9095, 0.7762, 0.5216], ["Si", 0.3543, 0.6369, 0.5506], ["N", 0.9147, 0.3292, 0.8927], ["N", 0.3724, 0.0635, 0.617], ["Si", 0.9989, 0.2581, 0.928], ["N", 0.9235, 0.1188, 0.8536], ["N", 0.9005, 0.9872, 0.7891], ["O", 0.527, 0.4992, 0.9068], ["O", 0.1128, 0.4493, 0.8727], ["N", 0.3924, 0.5615, 0.7924]]}, "structure_after_r2scan": {"lattice_angstrom": [[11.361, 0.0, 0.0], [0.0, 11.361, 0.0], [0.0, 0.0, 33.373]], "sites_fractional": [["Ge", 0.9781, 0.9501, 0.4149], ["Ge", 0.1962, 0.2092, 0.4411], ["Ge", 0.987, 0.5139, 0.4185], ["Ge", 0.2857, 0.7644, 0.4399], ["Ge", 0.4948, 0.9906, 0.4265], ["Ge", 0.7126, 0.1977, 0.4358], ["Ge", 0.4998, 0.5178, 0.4208], ["Ge", 0.758, 0.7675, 0.4135], ["Ge", 0.1393, 0.3852, 0.3894], ["Ge", 0.3537, 0.119, 0.3896], ["Ge", 0.153, 0.8612, 0.3856], ["Ge", 0.3684, 0.6412, 0.3824], ["Ge", 0.6246, 0.3631, 0.3892], ["Ge", 0.8658, 0.1162, 0.3856], ["Ge", 0.6143, 0.8853, 0.3785], ["Ge", 0.8645, 0.623, 0.3734], ["Ge", 0.0039, 0.2519, 0.3451], ["Ge", 0.2479, 0.9992, 0.3401], ["Ge", 0.0045, 0.7542, 0.3404], ["Ge", 0.2559, 0.5023, 0.3412], ["Ge", 0.4907, 0.2468, 0.3449], ["Ge", 0.75, 0.0011, 0.3385], ["Ge", 0.4991, 0.7489, 0.3388], ["Ge", 0.739, 0.4848, 0.3394], ["Ge", 0.125, 0.125, 0.2979], ["Ge", 0.375, 0.375, 0.2979], ["Ge", 0.125, 0.625, 0.2979], ["Ge", 0.375, 0.875, 0.2979], ["Ge", 0.625, 0.125, 0.2979], ["Ge", 0.875, 0.375, 0.2979], ["Ge", 0.625, 0.625, 0.2979], ["Ge", 0.875, 0.875, 0.2979], ["Ge", 0.0, 0.0, 0.2553], ["Ge", 0.25, 0.25, 0.2553], ["Ge", 0.0, 0.5, 0.2553], ["Ge", 0.25, 0.75, 0.2553], ["Ge", 0.5, 0.0, 0.2553], ["Ge", 0.75, 0.25, 0.2553], ["Ge", 0.5, 0.5, 0.2553], ["Ge", 0.75, 0.75, 0.2553], ["Ge", 0.125, 0.375, 0.2128], ["Ge", 0.375, 0.125, 0.2128], ["Ge", 0.125, 0.875, 0.2128], ["Ge", 0.375, 0.625, 0.2128], ["Ge", 0.625, 0.375, 0.2128], ["Ge", 0.875, 0.125, 0.2128], ["Ge", 0.625, 0.875, 0.2128], ["Ge", 0.875, 0.625, 0.2128], ["Ge", 0.0, 0.25, 0.1702], ["Ge", 0.25, 0.0, 0.1702], ["Ge", 0.0, 0.75, 0.1702], ["Ge", 0.25, 0.5, 0.1702], ["Ge", 0.5, 0.25, 0.1702], ["Ge", 0.75, 0.0, 0.1702], ["Ge", 0.5, 0.75, 0.1702], ["Ge", 0.75, 0.5, 0.1702], ["Ge", 0.125, 0.125, 0.1277], ["Ge", 0.375, 0.375, 0.1277], ["Ge", 0.125, 0.625, 0.1277], ["Ge", 0.375, 0.875, 0.1277], ["Ge", 0.625, 0.125, 0.1277], ["Ge", 0.875, 0.375, 0.1277], ["Ge", 0.625, 0.625, 0.1277], ["Ge", 0.875, 0.875, 0.1277], ["Ge", 0.0018, 0.0063, 0.0847], ["Ge", 0.2477, 0.2522, 0.0815], ["Ge", 0.0063, 0.499, 0.0845], ["Ge", 0.2508, 0.7509, 0.0827], ["Ge", 0.4957, 0.0075, 0.0872], ["Ge", 0.747, 0.2508, 0.0867], ["Ge", 0.4973, 0.4973, 0.0807], ["Ge", 0.7504, 0.7447, 0.0883], ["Ge", 0.1147, 0.3722, 0.0356], ["Ge", 0.3846, 0.1304, 0.0395], ["Ge", 0.1282, 0.8865, 0.0415], ["Ge", 0.3757, 0.6305, 0.0354], ["Ge", 0.6243, 0.3602, 0.0396], ["Ge", 0.8862, 0.1469, 0.0434], ["Ge", 0.6172, 0.8672, 0.0511], ["Ge", 0.8706, 0.6218, 0.0456], ["Ge", 0.9311, 0.3094, 0.9956], ["Ge", 0.2746, 0.9912, 0.9982], ["Ge", 0.9783, 0.7714, 0.0078], ["Ge", 0.2575, 0.4921, 0.9923], ["Ge", 0.5441, 0.2023, 0.991], ["Ge", 0.7439, 0.0077, 0.0185], ["Ge", 0.485, 0.7906, 0.9981], ["Ge", 0.7548, 0.4901, 0.0032], ["Si", 0.1311, 0.3942, 0.7129], ["Si", 0.524, 0.4844, 0.792], ["O", 0.8756, 0.1393, 0.7465], ["Si", 0.2089, 0.0509, 0.6103], ["Si", 0.846, 0.3842, 0.7921], ["Si", 0.4922, 0.4619, 0.4927], ["O", 0.3878, 0.8529, 0.737], ["Si", 0.6169, 0.9591, 0.9438], ["O", 0.3459, 0.9753, 0.8082], ["Si", 0.6307, 0.6767, 0.4995], ["Si", 0.8094, 0.2052, 0.8645], ["Si", 0.9563, 0.5021, 0.5054], ["O", 0.6257, 0.6741, 0.8986], ["O", 0.4171, 0.4955, 0.5314], ["O", 0.3869, 0.4152, 0.9748], ["O", 0.9747, 0.324, 0.7834], ["Si", 0.9927, 0.0414, 0.8134], ["N", 0.2056, 0.5644, 0.5555], ["Si", 0.3367, 0.2566, 0.859], ["O", 0.6, 0.368, 0.4991], ["O", 0.4731, 0.2089, 0.8606], ["N", 0.3254, 0.3568, 0.8974], ["Si", 0.6098, 0.4752, 0.6595], ["Si", 0.0786, 0.619, 0.9291], ["Si", 0.1851, 0.1406, 0.9183], ["N", 0.4231, 0.8196, 0.6579], ["Si", 0.2572, 0.4419, 0.792], ["N", 0.5005, 0.7703, 0.7989], ["Si", 0.5155, 0.214, 0.6541], ["Si", 0.7168, 0.5179, 0.5749], ["N", 0.6327, 0.0617, 0.9833], ["O", 0.9954, 0.0298, 0.6964], ["Si", 0.0773, 0.6088, 0.5794], ["O", 0.5385, 0.1987, 0.6062], ["O", 0.4195, 0.1431, 0.543], ["Si", 0.4386, 0.38, 0.9304], ["Si", 0.7398, 0.3641, 0.5096], ["Si", 0.6759, 0.6893, 0.9435], ["Si", 0.5269, 0.592, 0.8787], ["O", 0.5761, 0.3362, 0.6695], ["N", 0.2742, 0.0603, 0.9479], ["N", 0.9852, 0.6005, 0.4664], ["O", 0.0137, 0.3718, 0.4957], ["N", 0.5761, 0.8084, 0.5226], ["N", 0.8818, 0.483, 0.8358], ["N", 0.9452, 0.8435, 0.7341], ["Si", 0.4334, 0.8407, 0.5056], ["N", 0.5076, 0.0155, 0.9142], ["O", 0.9076, 0.8992, 0.6397], ["Si", 0.6338, 0.0405, 0.7129], ["Si", 0.1321, 0.6763, 0.7961], ["Si", 0.6551, 0.263, 0.7843], ["O", 0.6372, 0.4817, 0.6123], ["O", 0.7197, 0.505, 0.6885], ["Si", 0.1884, 0.3999, 0.9108], ["Si", 0.895, 0.8085, 0.7835], ["N", 0.2547, 0.1319, 0.8709], ["N", 0.5499, 0.96, 0.5936], ["O", 0.9115, 0.3719, 0.4257], ["Si", 0.9427, 0.2872, 0.4643], ["Si", 0.3184, 0.8069, 0.6968], ["Si", 0.9941, 0.2149, 0.7539], ["O", 0.2192, 0.383, 0.6747], ["O", 0.7425, 0.7006, 0.4657], ["Si", 0.2583, 0.2834, 0.6443], ["Si", 0.4403, 0.9001, 0.7797], ["O", 0.6052, 0.0877, 0.4501], ["N", 0.5141, 0.2516, 0.9396], ["O", 0.5122, 0.582, 0.6648], ["O", 0.1971, 0.8882, 0.7018], ["O", 0.35, 0.9454, 0.5227], ["N", 0.9031, 0.1511, 0.6422], ["O", 0.135, 0.9296, 0.6206], ["Si", 0.0273, 0.1695, 0.6687], ["Si", 0.0302, 0.8349, 0.6287], ["Si", 0.1359, 0.6113, 0.6741], ["N", 0.5431, 0.5898, 0.4698], ["Si", 0.8524, 0.8612, 0.9355], ["N", 0.5584, 0.0045, 0.7587], ["Si", 0.3693, 0.9575, 0.926], ["N", 0.5999, 0.8139, 0.9602], ["Si", 0.8911, 0.9946, 0.737], ["Si", 0.3862, 0.6705, 0.8166], ["Si", 0.2672, 0.7456, 0.8732], ["N", 0.2501, 0.74, 0.8201], ["O", 0.9862, 0.5322, 0.5512], ["O", 0.953, 0.8802, 0.9025], ["N", 0.0977, 0.973, 0.8439], ["O", 0.9616, 0.5422, 0.9137], ["N", 0.7709, 0.7246, 0.7983], ["O", 0.2893, 0.3267, 0.82], ["O", 0.8114, 0.6141, 0.589], ["Si", 0.8749, 0.6042, 0.8052], ["N", 0.07, 0.5261, 0.7068], ["O", 0.8161, 0.4791, 0.4951], ["Si", 0.5526, 0.1595, 0.8988], ["O", 0.2548, 0.1408, 0.4857], ["N", 0.6083, 0.5648, 0.7582], ["Si", 0.4667, 0.6825, 0.6328], ["O", 0.4172, 0.4154, 0.4536], ["O", 0.1496, 0.5343, 0.8009], ["O", 0.8132, 0.7264, 0.9365], ["N", 0.894, 0.8319, 0.4376], ["O", 0.069, 0.1194, 0.7814], ["N", 0.6113, 0.117, 0.7591], ["N", 0.1582, 0.1679, 0.6397], ["Si", 0.8978, 0.7253, 0.4759], ["O", 0.5703, 0.7319, 0.6036], ["O", 0.2681, 0.6736, 0.6851], ["N", 0.5418, 0.067, 0.6734], ["O", 0.3604, 0.7241, 0.5207], ["O", 0.1447, 0.725, 0.7496], ["Si", 0.8737, 0.0222, 0.6625], ["N", 0.7636, 0.27, 0.8204], ["O", 0.3783, 0.2332, 0.6626], ["O", 0.7469, 0.9486, 0.9237], ["N", 0.6583, 0.5766, 0.9749], ["O", 0.8887, 0.8901, 0.9831], ["N", 0.8012, 0.2476, 0.4815], ["N", 0.0395, 0.0913, 0.922], ["N", 0.8507, 0.521, 0.7639], ["O", 0.0448, 0.6933, 0.9691], ["O", 0.0367, 0.1818, 0.4519], ["O", 0.0597, 0.7475, 0.6707], ["O", 0.2196, 0.3782, 0.7509], ["O", 0.7584, 0.8354, 0.5793], ["Si", 0.6167, 0.8373, 0.5741], ["N", 0.1331, 0.5628, 0.6257], ["N", 0.7344, 0.346, 0.7525], ["N", 0.1808, 0.5138, 0.9447], ["Si", 0.2566, 0.5094, 0.6028], ["N", 0.051, 0.2621, 0.7095], ["N", 0.0044, 0.7393, 0.5914], ["N", 0.4288, 0.8611, 0.454], ["N", 0.1368, 0.2771, 0.9337], ["O", 0.2825, 0.3677, 0.6046], ["N", 0.9873, 0.7076, 0.8066], ["Si", 0.9574, 0.4427, 0.8775], ["Si", 0.7264, 0.4901, 0.7372], ["N", 0.374, 0.6097, 0.6007], ["N", 0.6957, 0.1615, 0.8916], ["N", 0.3958, 0.6605, 0.869], ["N", 0.582, 0.5675, 0.8313], ["N", 0.7703, 0.9915, 0.7016], ["Si", 0.6269, 0.676, 0.7955], ["O", 0.7534, 0.3862, 0.5576], ["O", 0.6516, 0.5901, 0.5378], ["Si", 0.0817, 0.8128, 0.7181], ["N", 0.1496, 0.6968, 0.8958], ["Si", 0.4685, 0.9562, 0.6402], ["O", 0.1985, 0.0798, 0.5616], ["Si", 0.8626, 0.7386, 0.5694], ["Si", 0.252, 0.9908, 0.8479], ["Si", 0.2988, 0.0792, 0.5268], ["O", 0.5335, 0.3403, 0.7923], ["Si", 0.9993, 0.0032, 0.8837], ["N", 0.3731, 0.8816, 0.9731], ["Si", 0.4713, 0.0897, 0.5843], ["N", 0.3018, 0.8935, 0.8848], ["N", 0.8925, 0.7525, 0.5221], ["Si", 0.3453, 0.6105, 0.5489], ["N", 0.9062, 0.3022, 0.8925], ["N", 0.3587, 0.0364, 0.6162], ["Si", 0.99, 0.2357, 0.9297], ["N", 0.911, 0.0916, 0.8537], ["N", 0.8883, 0.9579, 0.7896], ["O", 0.5182, 0.4774, 0.9078], ["O", 0.1024, 0.4239, 0.8726], ["N", 0.3799, 0.5325, 0.7922]]}, "definitions": "The barrier for holes is the channel's valence edge less the insulator's, and that for electrons is the insulator's conduction edge less the channel's. By our own rule, the glass's valence edge passes over one filled level for every 20 anions, which in oxides usually puts it 0.2 to 0.7 eV under the highest, and with nitrogen can put it further. Its conduction edge passes over up to as many empty levels that are spread over fewer than ten atoms.", "notes_on_the_results": {"why_null": "Most of this design's stacks have no gap, so charge can cross their interfaces and pin the line-up. The mean barriers are left null, as are those of each stack with no gap."}, "run_times": ["r²SCAN and HSE06 on the channel's crystal in our DFT code (8 atoms): 44 s on 16 vCPUs (Intel Xeon).", "melt, quench and vibrations of the glass with PET-MAD, 6 runs (125 atoms): 1,807 to 3,124 s each on 4 vCPUs (AMD EPYC).", "r²SCAN relaxation of the glass in our DFT code, 5 runs (125 atoms): 89 to 434 s each on 16 vCPUs (AMD EPYC).", "levels of the glass in our DFT code, once with HSE06 and twice with dielectric-dependent PBE0, 5 runs (125 atoms): 281 to 481 s each on 16 vCPUs (AMD EPYC, Intel Xeon).", "r²SCAN relaxation of the glass in our DFT code, with no result: 279 s on 16 vCPUs (AMD EPYC).", "melt and quench of the insulator on the channel with PET-MAD, 10 runs (257 atoms): 846 to 3,329 s each on 16 vCPUs (AMD EPYC, Intel Xeon).", "r²SCAN relaxation of the stack in our DFT code, 10 runs (257 atoms): 271 to 1,049 s each on 16 vCPUs (AMD EPYC, Intel Xeon)."]}